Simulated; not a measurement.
{"formula": "C8H11NO3S2", "space_group": "P-1", "property": "refractive index and optical absorption", "method": {"name": "r²SCAN+rVV10 by independent particles, moved to HSE06's gap, without excitons, local fields, phonons or spin–orbit coupling", "program": "dft", "known_error": "In our tests on three crystals of molecules or rare-gas atoms the refractive index was 6 to 9% too high, partly because their relaxed cells are denser than the measured ones."}, "notes": ["Local fields, which are strong in a molecule or a molecular ion, would lower the index most along its bonds, and can halve the birefringence, though they hardly changed a carbonate's.", "The onsets rest on HSE06's gap, which is too narrow in such crystals, and leave out excitons, which lower a real edge and so take back much of that error, or reverse it. In our two tests, that gap lay 0.3 and 0.4 eV above the measured edge of absorption.", "Coordinates of k are in the reciprocal axes of the conventional cell.", "The remaining notes are on the crystal's structure and ground state.", "In a crystal of molecules, the gap in r²SCAN+rVV10 was typically 35 to 45% narrower than by G₀W₀ in our tests."], "values": {"refractive_index_at_long_wavelengths": 1.78, "electronic_permittivity": 3.18, "refractive_index_at_589_nm": 1.84, "refractive_index_at_589_nm_by_polarisation": {"at 35° from b": 1.63, "at 52° from c": 1.82, "at 7° from a": 2.05}, "birefringence_at_long_wavelengths": 0.34, "birefringence_at_589_nm": 0.422, "abbe_number": 17, "onset_of_direct_absorption_at_1_per_μm_eV": 3.65, "onset_above_band_gap_eV": 0.04, "onset_of_direct_absorption_at_10_per_μm_eV": 3.65, "direct_absorption_at_589_nm_per_μm": 0, "efficiency_of_an_ideal_solar_cell_0.5_μm_thick_by_direct_absorption_percent": 0.7}, "structure": {"cell": {"a": 7.669, "b": 8.341, "c": 9.273, "alpha": 113.59, "beta": 92.4, "gamma": 110.22}, "sites": [["C", "2i", 0.0034, 0.4153, 0.1364], ["C", "2i", 0.0215, 0.7426, 0.9985], ["C", "2i", 0.1997, 0.8859, 0.1155], ["C", "2i", 0.1987, 0.1729, 0.6467], ["C", "2i", 0.2737, 0.2879, 0.455], ["C", "2i", 0.2759, 0.1071, 0.756], ["C", "2i", 0.3062, 0.3659, 0.1043], ["C", "2i", 0.3002, 0.9217, 0.6677], ["H", "2i", 0.1015, 0.5283, 0.8213], ["H", "2i", 0.1378, 0.1949, 0.3706], ["H", "2i", 0.1884, 0.8998, 0.2363], ["H", "2i", 0.1649, 0.8062, 0.5946], ["H", "2i", 0.2326, 0.0248, 0.117], ["H", "2i", 0.2699, 0.4235, 0.5355], ["H", "2i", 0.3156, 0.8423, 0.0792], ["H", "2i", 0.3577, 0.886, 0.755], ["H", "2i", 0.3882, 0.309, 0.3904], ["H", "2i", 0.3992, 0.938, 0.5886], ["H", "2i", 0.4126, 0.2211, 0.8292], ["O", "2i", 0.0554, 0.2035, 0.6494], ["O", "2i", 0.1507, 0.0739, 0.8631], ["O", "2i", 0.3166, 0.199, 0.549], ["N", "2i", 0.1507, 0.2382, 0.984], ["S", "2i", 0.2368, 0.5348, 0.2397], ["S", "2i", 0.4793, 0.6397, 0.8757]], "relaxed_in": "r²SCAN+rVV10", "starting_structure": "a measured one from the Crystallography Open Database"}, "ground_state": {"method": "r²SCAN+rVV10", "program": "dft", "energy_above_hull_meV_per_atom": 277, "magnetic_order": "none"}, "notes_on_the_results": {"notes": ["Every transition is moved up by 0.71 eV, which makes the least direct gap 3.65 eV, as in HSE06. The band gap in HSE06 is 3.61 eV, and without phonons nothing is absorbed between the two.", "The transition across r²SCAN+rVV10's least direct gap, at a point near k = (−0.5, 0.3, 0.25), is allowed: its Kane energy 2|p|²/m is 1.12 eV, as a mean over polarisations.", "Some polarisation reaches 1 per μm at 3.65 eV, and each has done so by 4.30 eV. But they don't all reach it at once until 5.17 eV.", "Up to 11 eV, the mean ε₂, smoothed by 0.1 eV, has 6 peaks, of which the lowest in energy and the most prominent are 2.0 at 3.8 eV, 3.3 at 4.2 eV, 1.8 at 5.6 eV and 2.5 at 7.4 eV.", "The remaining notes are on the crystal's structure and ground state.", "Its volume ends 8% smaller than in the measured structure from which it began. The calculation leaves out thermal and zero-point expansion."]}, "run_times": {"this_property": ["HSE06 single point with band energies (50 atoms, 3×3×3 k-mesh, bands at 8 k-points): 39 s on 32 vCPUs (AMD EPYC).", "r²SCAN+rVV10 single point with independent-particle optics (50 atoms, 36 k-points, 199 bands, k·p interpolation between the k-points): 41 s on 16 vCPUs (AMD EPYC).", "r²SCAN+rVV10 single point with independent-particle optics (50 atoms, 36 k-points, 1 k-point for the optics, 70 empty bands): 31 s on 16 vCPUs (AMD EPYC).", "Together these used 40 vCPU-minutes."]}}